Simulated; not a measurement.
{"formula": "Mg(H2PO2)2·6H2O", "space_group": "P4_2/nmc", "property": "Bader charges", "method": {"name": "r²SCAN+rVV10, with Bader's analysis of the density", "program": "our DFT code", "known_error": "In our tests on over 100 crystals, our DFT code's and VASP's mean charges of an element differed by 0.01 e in the median, and by about 0.3 e at most, in perchlorates, where our DFT code's match a calculation with all the electrons."}, "notes": ["Sites are numbered by element in the order of the structure's list, and are given only where an element's atoms differ by 0.05 e or more.", "A Bader charge is not an oxidation state: in a salt it's usually smaller, and in an alloy it also counts how the atoms share the space.", "Our own script averages the atoms' charges, and gives any maximum of the density on a bond between two like atoms of a non-metal or metalloid to those atoms.", "The remaining notes are on the crystal's structure and ground state.", "In a crystal of molecules, the gap in r²SCAN+rVV10 was typically 35 to 45% narrower than by G₀W₀ in our tests."], "structure": {"origin_choice": 2, "cell": {"a": 7.128, "c": 10.392}, "sites": [["Mg", "2a", 0.75, 0.25, 0.75], ["H", "8g", 0.25, 0.0942, 0.5767], ["H", "8g", 0.25, 0.6373, 0], ["H", "16h", 0.064, 0.0439, 0.8069], ["P", "4d", 0.25, 0.25, 0.4938], ["O", "4c", 0.75, 0.25, 0.5542], ["O", "8f", 0.0456, 0.9544, 0.25], ["O", "8g", 0.25, 0.0695, 0.9155]], "relaxed_in": "r²SCAN+rVV10", "starting_structure": "a measured one from the Crystallography Open Database"}, "values": {"mean_charges_e": {"Mg": 1.79, "H": 0.34, "P": 3.43, "O": -1.41}, "charges_of_unlike_sites_e": {"H1": -0.57, "H2": 0.64, "H3": 0.64, "O1": -1.33, "O2": -1.33, "O3": -1.52}, "mean_basin_volumes_Å3": {"Mg": 4.5, "H": 3.8, "P": 4.9, "O": 18.0}}, "ground_state": {"method": "r²SCAN+rVV10", "program": "our DFT code", "energy_above_hull_meV_per_atom": 34, "magnetic_order": "none"}, "notes_on_the_results": {"notes": ["The basins leave out 3% of the cell, where the density is under 0.001 electrons per bohr³."]}, "run_times": {"this_property": ["Our DFT code, r²SCAN+rVV10 single point with Bader charges (58 atoms, 72 k-points): 24 s on 16 vCPUs (AMD EPYC)."]}}